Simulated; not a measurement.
{"formula": "BaCaGeSe4", "space_group": "P2_1/m", "property": "electric field gradients and quadrupole couplings", "method": {"name": "r²SCAN+rVV10", "program": "dft", "known_error": "In our tests on 74 crystals, 83 quadrupole couplings of various elements lay typically 10% from the measured ones, and within 25% four times in five, though small ones can be far off."}, "notes": ["The gradients are for atoms at rest. Vzz is the tensor's principal value of largest size. A coupling is the size of eQVzz/h, for the isotope's tabulated quadrupole moment Q (Stone, IAEA, INDC(NDS)-0833, 2021). A site's number counts its element's sites in the structure's order.", "The remaining notes are on the crystal's structure and ground state.", "The gap in r²SCAN+rVV10 is typically 20 to 30% too narrow, by our tests."], "caution": "Some of these results are doubtful; see the notes after them.", "values": {"sites": {"Ba": {"Vzz_1e21_V_per_m2": 4.73, "asymmetry": 0.95, "Vzz_axis": "at 47° to its shortest bond (to Se)", "isotope": "137Ba", "quadrupole_coupling_size_MHz": 27.0, "highest_NQR_line_MHz": 15.4}, "Ca": {"Vzz_1e21_V_per_m2": 1.75, "asymmetry": 0.76, "isotope": "43Ca", "quadrupole_coupling_size_MHz": 1.73, "highest_NQR_line_MHz": 0.347}, "Ge": {"Vzz_1e21_V_per_m2": 1.65, "asymmetry": 0.33, "isotope": "73Ge", "quadrupole_coupling_size_MHz": 7.81, "highest_NQR_line_MHz": 1.29}, "Se1": {"Vzz_1e21_V_per_m2": 32.9, "asymmetry": 0.06}, "Se2": {"Vzz_1e21_V_per_m2": 30.8, "asymmetry": 0.0}, "Se3": {"Vzz_1e21_V_per_m2": 30.8, "asymmetry": 0.04}}}, "structure": {"cell": {"a": 6.888, "b": 7.008, "c": 8.628, "beta": 107.53}, "sites": [["Ba", "2e", 0.2515, 0.25, 0.0622], ["Ca", "2e", 0.2369, 0.25, 0.5585], ["Ge", "2e", 0.7802, 0.25, 0.6819], ["Se", "2e", 0.575, 0.25, 0.4137], ["Se", "2e", 0.5924, 0.25, 0.869], ["Se", "4f", 0.0062, 0.5088, 0.7316]], "relaxed_in": "r²SCAN+rVV10", "starting_structure": "a calculated one from the Alexandria database"}, "ground_state": {"method": "r²SCAN+rVV10", "program": "dft", "energy_above_hull_meV_per_atom": 31, "magnetic_order": "none"}, "notes_on_the_results": {"notes": ["Where the asymmetry is near 1, Vzz's sign and axis say little."]}, "run_times": {"this_property": ["r²SCAN+rVV10 single point with electric field gradients (14 atoms, 96 k-points): 12 s on 16 vCPUs (AMD EPYC)."]}}